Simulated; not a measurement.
{"formula": "LiGe2O2(AsO4)", "space_group": "C2/c", "property": "effective masses", "method": {"name": "r²SCAN without spin–orbit coupling or phonons, as the bare bands' conductivity masses, averaged over each edge's carriers at 300 K", "program": "The DFT code and BoltzTraP2 26.3.1", "known_error": "In our tests against HSE06 with spin–orbit coupling, r²SCAN's mean masses were 8% off for the electrons of 12 semiconductors and 13% off for the holes of nine, which were mostly too light."}, "notes": ["A carrier's mass is the harmonic mean over directions.", "The distance to the next band is the least at one k-point, among the states within 0.1 eV of the edge.", "Coordinates of k are in the reciprocal axes of the conventional cell.", "The remaining notes are on the crystal's structure and ground state.", "The gap in r²SCAN is typically 20 to 30% too narrow, by our tests."], "caution": "Some of these results are doubtful; see the notes after them.", "values": {"electron_mass_mₑ": 1.1, "electron_masses_by_direction_mₑ": {"at 10° from c": 0.66, "along b": 0.82, "at 10° from the normal to the bc plane": 9.2}, "electron_density_of_states_mass_mₑ": 2.6, "effective_density_of_conduction_states_at_300_K_per_cm3": 1e+20, "conduction_bottom_at": "near k = (0.63, 0, −0.02)", "distance_to_the_next_conduction_band_eV": 0.6, "hole_mass_mₑ": 2.7, "hole_masses_by_direction_mₑ": {"at 26° from the normal to the ab plane": 1.5, "along b": 2.9, "at 2° from [10−1]": 10}, "hole_density_of_states_mass_mₑ": 4.7, "effective_density_of_valence_states_at_300_K_per_cm3": 2.5e+20, "valence_top_at": "near k = (0.65, 0, 0.15)", "distance_to_the_next_valence_band_eV": 0.14}, "structure": {"cell": {"a": 10.077, "b": 8.828, "c": 5.453, "beta": 106.18}, "sites": [["Li", "4e", 0, 0.1033, 0.25], ["Ge", "8f", 0.2135, 0.4006, 0.2289], ["As", "4e", 0, 0.7468, 0.25], ["O", "8f", 0.1032, 0.1085, 0.651], ["O", "8f", 0.1311, 0.2316, 0.1177], ["O", "8f", 0.161, 0.4565, 0.4969]], "relaxed_in": "r²SCAN", "starting_structure": "a calculated one from the Alexandria database"}, "ground_state": {"method": "r²SCAN", "program": "dft", "energy_above_hull_meV_per_atom": 49, "magnetic_order": "none"}, "notes_on_the_results": {"notes": ["HSE06 puts the conduction bottom at zone-boundary point k = (1, 0, 0), so the electrons' masses may differ from these."]}, "run_times": {"this_property": ["r²SCAN single point with band energies, 5 runs (20 atoms, 45 k-points): from 11 s (bands at 66 k-points) to 19 s (bands at 320 k-points) on 16 vCPUs, summing to 75 s.", "r²SCAN single point with band energies (20 atoms, 45 k-points, bands at 1 k-point): 11 s on 4 vCPUs (Intel Xeon).", "BoltzTraP2, band interpolation and Boltzmann transport (20 atoms, 3 bands, 574 irreducible k-points): 5 s on 4 vCPUs (AMD EPYC).", "Together these used 21 vCPU-minutes."]}}